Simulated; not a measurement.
{"formula": "Ca3Te2Se", "space_group": "Immm", "property": "lattice thermal conductivity", "of": {"temperature_K": 300}, "method": {"name": "the phonons' Boltzmann equation with three-phonon, four-phonon and isotope scattering, and wave-like tunnelling between branches, on forces from r²SCAN+rVV10", "program": "The DFT code, phono3py 4.13 and FourPhonon 1.3, with our own scripts for the force constants", "known_error": "In our test of r²SCAN near 300 K on 44 crystals that are bonded in three dimensions, it lay typically 13% above single crystals' measured values and 50% above polycrystals', and one in ten was off by a factor of 2."}, "notes": ["Te and Se are ordered here on sites with like surroundings, over which a real sample may mix them at random. The conductivity is the ordered model's. Scattering by disorder is left out, so the disordered alloy's may be several times lower, above all where it mixes unlike masses.", "The conductivity is a mean over directions, for the perfect lattice as it is at 0 K, whether or not that survives to this temperature.", "The force constants were fitted to the forces in 156 randomly displaced supercells, with Born charges found by perturbation theory with r²SCAN.", "The strongest bonds set the cubic forces' share, which says little of a loosely held atom.", "The carriers' medians are weighted by the heat that each mode carries, and that of the free path needn't be the product of the other two. These medians follow whichever modes still carry the heat, so more scattering can raise them.", "Branches are counted from the lowest at each wavevector.", "The phonons' mesh has 2,210 wavevectors, and a listed mode's share of the heat is that of all its equivalent wavevectors together. The modes nearest Γ also stand for the longer waves that the mesh misses, so their shares, and those of the lowest frequencies, depend on the mesh.", "Tunnelling between branches is in the conductivity, and is left out of the shares of the heat and of the medians.", "An element's sites are numbered in the order in which the structure lists them.", "Wavevectors q are in the reciprocal axes of the conventional cell.", "The values leave out spin–orbit coupling.", "The remaining notes are on the crystal's structure and ground state.", "The gap in r²SCAN+rVV10 is typically 20 to 30% too narrow, by our tests.", "With spin–orbit coupling a gap in r²SCAN+rVV10 is usually too narrow, so it needn't be nearer the real one than the gap without."], "values": {"conductivity_W_per_m_K": 7.0, "conductivity_by_axis_W_per_m_K": {"a": 6.5, "b": 8.2, "c": 6.3}, "isotopically_pure_conductivity_W_per_m_K": 7.2, "conductivity_in_100_nm_grains_W_per_m_K": 3.9, "conductivity_by_axis_within_one_100_nm_grain_W_per_m_K": {"a": 3.8, "b": 4.8, "c": 3.2}, "frequency_below_which_heat_is_carried_in_100_nm_grains_cm-1": {"50%": 68, "90%": 108}, "percent_of_heat_by_the_lowest_three_branches_in_100_nm_grains": 64, "lattice_thermal_diffusivity_mm2_per_s": 5.3, "isochoric_heat_capacity_MJ_per_m3_K": 1.33, "heat_carriers": {"median_free_path_nm": 48, "median_speed_km_per_s": 2.2, "median_lifetime_ps": 22, "percent_of_heat_capacity_that_carries_half_the_heat": 1.8}, "frequency_below_which_heat_is_carried_cm-1": {"50%": 49, "90%": 95}, "percent_of_heat_by_frequency_cm-1": {"0 to 20": 23, "20 to 40": 19, "40 to 60": 19, "60 to 80": 20, "80 to 100": 12, "100 to 120": 4, "over 120": 4}, "percent_of_heat_by_branch": {"1": 40, "2": 20, "3": 18, "4": 6, "5": 4, "6": 3, "7 to 18": 8}, "modes_that_carry_the_most_heat": [{"branch": 1, "at": "q = (1/17, 1/13, 1/5)", "equivalent_wavevectors": 8, "frequency_cm-1": 19, "speed_km_per_s": 2.3, "lifetime_ps": 350, "percent_of_heat": 3.3}, {"branch": 1, "at": "q = (1/17, 0, 0)", "equivalent_wavevectors": 2, "frequency_cm-1": 10, "speed_km_per_s": 2.3, "lifetime_ps": 1000, "percent_of_heat": 2.9}, {"branch": 1, "at": "q = (0, 0, 1/5)", "equivalent_wavevectors": 2, "frequency_cm-1": 12, "speed_km_per_s": 2.3, "lifetime_ps": 840, "percent_of_heat": 2.9}, {"branch": 1, "at": "q = (0, 1/13, 0)", "equivalent_wavevectors": 2, "frequency_cm-1": 10, "speed_km_per_s": 2.3, "lifetime_ps": 1100, "percent_of_heat": 2.9}, {"branch": 2, "at": "q = (0, 1/13, 0)", "equivalent_wavevectors": 2, "frequency_cm-1": 10, "speed_km_per_s": 2.3, "lifetime_ps": 1100, "percent_of_heat": 2.9}, {"branch": 1, "at": "q = (1/17, 0, 1/5)", "equivalent_wavevectors": 4, "frequency_cm-1": 16, "speed_km_per_s": 2.2, "lifetime_ps": 490, "percent_of_heat": 2.4}, {"branch": 2, "at": "q = (1/17, 0, 1/5)", "equivalent_wavevectors": 4, "frequency_cm-1": 16, "speed_km_per_s": 2.4, "lifetime_ps": 430, "percent_of_heat": 2.4}, {"branch": 3, "at": "q = (0, 1/13, 1/5)", "equivalent_wavevectors": 4, "frequency_cm-1": 28, "speed_km_per_s": 4.2, "lifetime_ps": 87, "percent_of_heat": 1.5}], "heat_capacity_weighted_anharmonic_linewidth_percent_of_frequency": 1.8, "cubic_forces_at_classical_thermal_displacements_percent_of_harmonic": 19, "four_phonon_percent_of_heat_carrying_phonons_scattering": 9, "tunnelling_percent_of_conductivity": 2}, "structure": {"cell": {"a": 4.372, "b": 6.224, "c": 13.181}, "sites": [["Ca", "2a", 0, 0, 0], ["Ca", "4i", 0, 0, 0.345], ["Te", "4j", 0.5, 0, 0.1692], ["Se", "2d", 0.5, 0, 0.5]], "relaxed_in": "r²SCAN+rVV10", "starting_structure": "a calculated one from the Alexandria database"}, "ground_state": {"method": "r²SCAN+rVV10", "program": "dft", "energy_above_hull_meV_per_atom": 23, "magnetic_order": "none"}, "notes_on_the_results": {"notes": ["The conductivity would be 12% higher without four-phonon scattering, and unchanged in the relaxation-time approximation.", "Our own correction for the longest sound waves, which phono3py's mesh samples poorly, gives 10% of the conductivity.", "The grains' walls are taken to scatter every phonon. The conductivity in grains includes 0.12 W/(m K) of tunnelling, which was calculated again with the walls' scattering added to the modes' widths. The values by axis within one grain include tunnelling.", "By the fitted force constants, the lowest optical mode at Γ is 78 cm⁻¹, moving the atoms mostly along b, with 79% of its kinetic energy on Te and 21% on Ca (21% on Ca2); and the lowest mode of the waves that double the cell, at the zone-boundary point q = (0, 0, 1), is 52 cm⁻¹, moving the atoms mostly along b, with 80% of its kinetic energy on Te and 20% on Ca (20% on Ca2). A mode can be low because its atoms are heavy, so these shares needn't show which atom is held most loosely.", "A separate calculation of its harmonic spectrum, by frozen waves, found no imaginary mode at its own wavevectors."]}, "run_times": {"this_property": ["Drawing of randomly displaced supercells: 1 s on 4 vCPUs (AMD EPYC).", "r²SCAN+rVV10 single point, 114 runs: from 8 s (24 atoms, 12 k-points) to 24 s (30 atoms, 24 k-points) on 16 vCPUs, summing to 22 min.", "r²SCAN+rVV10 single point, 46 runs: from 12 s (18 atoms, 12 k-points) to 26 s (24 atoms, 9 k-points) on 4 vCPUs (AMD EPYC), summing to 15 min.", "r²SCAN DFPT permittivity and Born charges with their ground state (6 atoms, 72 k-points, further k-points of its own for the field's response): 56 s on 4 vCPUs (AMD EPYC).", "phono3py and FourPhonon, phonon Boltzmann transport with three-phonon scattering and randomly sampled four-phonon processes, after a fit of force constants to given forces (6 atoms, 2,210 three-phonon q-points): 7.0 min on 16 vCPUs (AMD EPYC).", "Together these used 8.7 vCPU-hours."]}}